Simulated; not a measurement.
{"formula": "Ba4Mg", "space_group": "I4/mmm", "property": "magnetic moments under pressure", "method": {"name": "r²SCAN, from cells of slightly less and more volume with the shape and atoms relaxed, at 0 K", "program": "dft", "known_error": "In our tests of r²SCAN on three strongly magnetic metals, the net moment's fall with pressure was within 12% of the measured one in two of them, but three times too small in YFe₂, and in 29 crystals whose d ln m/d ln V was 1 or more, another meta-GGA found no magnetic order in half, and typically differed by a factor of two in the rest."}, "caution": "Some of these results are doubtful; see the notes after them.", "values": {"log_moment_slope_with_log_volume": -0.07, "hydrostatic_bulk_modulus_GPa": 10.2}, "structure": {"cell": {"a": 4.406, "c": 29.776}, "sites": [["Ba", "4e", 0, 0, 0.1908], ["Ba", "4e", 0, 0, 0.4297], ["Mg", "2a", 0, 0, 0]], "relaxed_in": "r²SCAN", "starting_structure": "a calculated one from the Alexandria database"}, "ground_state": {"method": "r²SCAN", "program": "dft", "energy_above_hull_meV_per_atom": 0, "magnetic_order": "ferromagnetic", "kind_of_order_is_decided_in_this_method": false}, "notes_on_the_results": {"notes": ["With 2% less and more volume (steps of 0.02 in ln V), and the shape and atoms relaxed, in the same magnetic order, the pressure changes by +0.21 and −0.20 GPa, which is a bulk modulus of 10.2 GPa. Each 1% of volume changes a by 0.34% and c by 0.32%.", "The integral of the spin density's size, which is 0.45 μB per atom, changes by +0.09% when squeezed and by −0.18% when stretched, so d ln m/d ln V is −0.07. The net moment changes by +0.003 and −0.002 μB per formula unit.", "Its elastic constants didn't settle whether the structure is mechanically stable, and these results are for it with its symmetry kept.", "The remaining notes are on the crystal's structure and ground state.", "The magnetic order is undecided, since a rougher run with opposed spins, which are slight within the atomic spheres, ended near or below parallel spins and wasn't followed up. DFT often gives a metal weak moments that the real one lacks, so this one's may not be real."]}, "run_times": {"this_property": ["r²SCAN relaxation in a fixed cell, 5 runs (5 atoms, 324 k-points, spin-polarised): from 23 s (1 step) to 59 s (3 steps) on 16 vCPUs (Intel Xeon), summing to 3.9 min."]}}